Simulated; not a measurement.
{"formula": "Ti3B4", "space_group": "Immm", "property": "Raman spectrum", "method": {"name": "harmonic modes at Γ, from force constants by perturbation theory in r²SCAN", "program": "The DFT code, with our own scripts for the modes and their symmetries", "known_error": "In our tests on 8 metals, half of 23 measured Raman lines were met within 2.1%, but three were 13 to 15% off."}, "notes": ["The lines' areas aren't calculated.", "The k-points can move a metal's low modes far: in our tests a denser mesh raised one by half in one metal, and made a large imaginary one real in another."], "caution": "Some of these results are doubtful; see the notes after them.", "structure": {"cell": {"a": 3.032, "b": 3.258, "c": 13.72}, "sites": [["Ti", "2a", 0, 0, 0], ["Ti", "4j", 0.5, 0, 0.1852], ["B", "4i", 0, 0, 0.4356], ["B", "4j", 0.5, 0, 0.3682]], "relaxed_in": "r²SCAN", "starting_structure": "a calculated one from the Materials Project"}, "values": {"lines_allowed_by_symmetry": 9, "strongest_line_cm-1": null, "strongest_line_percent_of_area": null, "strongest_line_efficiency_1e-9_per_cm_per_sr": null, "total_efficiency_1e-9_per_cm_per_sr": null, "lines": [{"frequency_cm-1": 270, "symmetry": "B3g", "kinetic_energy_and_motion": "Ti 86%"}, {"frequency_cm-1": 270, "symmetry": "B2g", "kinetic_energy_and_motion": "Ti 88%"}, {"frequency_cm-1": 317, "symmetry": "Ag", "kinetic_energy_and_motion": "Ti 100%"}, {"frequency_cm-1": 510, "symmetry": "B2g", "kinetic_energy_and_motion": "B 89%"}, {"frequency_cm-1": 531, "symmetry": "B3g", "kinetic_energy_and_motion": "B 86%"}, {"frequency_cm-1": 556, "symmetry": "Ag", "kinetic_energy_and_motion": "B 100%"}, {"frequency_cm-1": 576, "symmetry": "B3g", "kinetic_energy_and_motion": "B 100%"}, {"frequency_cm-1": 832, "symmetry": "B2g", "kinetic_energy_and_motion": "B 100%; stretches B–B"}, {"frequency_cm-1": 836, "symmetry": "Ag", "kinetic_energy_and_motion": "B 100%; stretches B–B"}], "optical_modes_by_where_symmetry_allows_them": {"Raman": "3Ag + 3B2g + 3B3g", "infrared": "3B1u + 3B2u + 3B3u"}}, "ground_state": {"method": "r²SCAN", "program": "dft", "energy_above_hull_meV_per_atom": 0, "magnetic_order": "none"}, "notes_on_the_results": {"notes": ["In r²SCAN the crystal has no gap, so any laser would be in resonance.", "A separate calculation of its harmonic spectrum, by frozen waves, found no imaginary mode at its own wavevectors."]}, "run_times": {"this_property": ["r²SCAN DFPT Γ-point phonons with their ground state (7 atoms, 1,280 k-points): 4.5 min on 16 vCPUs (AMD EPYC)."]}}